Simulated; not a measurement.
{"formula": "CaSi2", "space_group": "I4_1/amd", "property": "electric field gradients and quadrupole couplings", "method": {"name": "r²SCAN", "program": "dft", "known_error": "In our tests on 74 crystals, 83 quadrupole couplings of various elements lay typically 10% from the measured ones, and within 25% four times in five, though small ones can be far off."}, "notes": ["The gradients are for atoms at rest. Vzz is the tensor's principal value of largest size. A coupling is the size of eQVzz/h, for the isotope's tabulated quadrupole moment Q (Stone, IAEA, INDC(NDS)-0833, 2021).", "The remaining notes are on the crystal's structure and ground state.", "A real form can lie above another if it is made at high pressure or temperature. DFT can also misrank two forms, as r²SCAN puts rutile above anatase, and hcp Co above bcc."], "caution": "Some of these results are doubtful; see the notes after them.", "structure": {"origin_choice": 2, "cell": {"a": 4.261, "c": 13.516}, "sites": [["Ca", "4a", 0, 0.75, 0.125], ["Si", "8e", 0, 0.25, 0.2902]], "relaxed_in": "r²SCAN", "starting_structure": "a calculated one from the Materials Project"}, "values": {"sites": {"Ca": {"Vzz_1e21_V_per_m2": -0.32, "asymmetry": 0.0, "Vzz_axis": "along c", "isotope": "43Ca", "quadrupole_coupling_size_MHz": 0.318, "highest_NQR_line_MHz": 0.068}, "Si": {"Vzz_1e21_V_per_m2": 3.15, "asymmetry": 0.74}}}, "ground_state": {"method": "r²SCAN", "program": "dft", "energy_above_hull_meV_per_atom": 24, "magnetic_order": "none"}, "notes_on_the_results": {"notes": ["At Si, a coarser mesh of k-points may change the gradient by up to a quarter, or by 0.04 × 10²¹ V/m² where it is small.", "The remaining notes are on the crystal's structure and ground state.", "The crystal lies 24 meV per atom above another structure of this formula, one from the Materials Project in space group R-3m."]}, "run_times": {"this_property": ["r²SCAN single point with electric field gradients (6 atoms, 3,200 k-points): 5 s on 16 vCPUs (AMD EPYC).", "r²SCAN single point with electric field gradients (6 atoms, 1,728 k-points): 10 s on 4 vCPUs (AMD EPYC).", "Together these used 2.0 vCPU-minutes."]}}